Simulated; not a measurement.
{"formula": "Pd2ZrIn", "space_group": "Fm-3m", "property": "relaxed structure and ground state", "method": {"name": "PBEsol", "program": "dft", "in_general": "The crystal is relaxed with density functional theory in a plane-wave PAW code, using PBEsol, a GGA functional, with spin. DFT starts from a learned potential's guess (PET-MAD or PET-OMat) where that lies near the starting structure, and from the starting structure too where the guess goes far. A few collinear magnetic orders are tried wherever a moment survives, and the relaxation keeps the starting symmetry unless such an order lowers it. All this is at 0 K, for perfectly ordered crystals, without zero-point energy, spin–orbit coupling, a Hubbard U or long-range dispersion forces."}, "values": {"volume_Å3_per_atom": 17.42, "density_g_per_cm3": 9.98, "formation_energy_eV_per_atom": -0.732, "band_gap_eV": 0.0, "magnetic_order": "none"}, "structure": {"cell": {"a": 6.532}, "sites": [["Pd", "8c", 0.25, 0.25, 0.25], ["Zr", "4a", 0, 0, 0], ["In", "4b", 0.5, 0.5, 0.5]], "relaxed_in": "PBEsol", "starting_structure": "a calculated one from the Materials Cloud three-dimensional crystals database, as copied in the data set Massive Atomic Diversity", "before_relaxation": {"space_group": "Fm-3m", "cell": {"a": 6.531}, "sites": [["Pd", "8c", 0.25, 0.25, 0.25], ["Zr", "4a", 0, 0, 0], ["In", "4b", 0.5, 0.5, 0.5]]}}, "notes_on_the_results": {"notes": ["Relaxed Pd₂ZrIn: space group Fm-3m, 4 atoms in the primitive cell, 17.42 Å³ per atom, 9.98 g/cm³", "Neighbours: Pd has 4 Zr at 2.83 Å, 4 In at 2.83 Å and 6 Pd at 3.27 Å. Zr has 8 Pd at 2.83 Å and 6 In at 3.27 Å. In has 8 Pd at 2.83 Å and 6 Zr at 3.27 Å.", "Formation energy: −0.732 eV per atom, from fcc Pd (space group Fm-3m), hcp Zr (space group P6_3/mmc) and tetragonal In (space group I4/mmm).", "Magnetism: no moments. No lower state came from starting with parallel or opposed spins.", "Band gap (PBEsol): none, so it is a metal. The density of states at the Fermi level, averaged over about 0.1 eV, is 0.69 per eV per atom."]}, "run_times": {"this_calculation": ["PBEsol single point, 7 runs: from 3 s (4 atoms, 5×5×5 k-mesh, spin-polarised) to 6 s (8 atoms, 256 k-points, spin-polarised, light settings) on 4 vCPUs (AMD EPYC), summing to 27 s.", "PBEsol relaxation, 2 runs (4 atoms): 6 s (8×8×8 k-mesh, 5 steps) and 9 s (15×15×15 k-mesh, 4 steps) on 4 vCPUs (AMD EPYC).", "PBEsol single point with band energies (4 atoms, 9×9×9 k-mesh, bands at 108 k-points): 4 s on 4 vCPUs (AMD EPYC).", "Together these used 3.1 vCPU-minutes."]}}